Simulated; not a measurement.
{"formula": "Nb4ZnGaC2", "space_group": "P-6m2", "property": "optical response and colour of a metal", "method": {"name": "r²SCAN", "program": "dft", "known_error": "In our tests on 21 metals, its reflectance near 633 nm missed the measured one by 4 percentage points in the median, but by 19 to 28 in copper, TiN and AuAl₂, and in an earlier test by 38 in VN."}, "notes": ["The spectrum is that of independent particles, without local fields or spin–orbit coupling. The free electrons' damping isn't calculated, but taken as 0.1 eV. The transitions between bands are smeared by 0.1 eV, and their lifetimes, which would smooth peaks and dips, are left out.", "A reflectance is a flat surface's at normal incidence, and the colour is that of its mirror reflection in daylight. They and ε are means over polarisations. The film is free-standing and has that mean ε, and the sunlight is AM1.5G. The sphere is far smaller than the wavelength, and a value for a range is a mean over photon energy. The dip is the lowest clear local minimum from 390 to 750 nm, and its place is only rough.", "The lowest plasmon is taken as the first energy at which ε₁ rises through zero with an ε₂ under 2, or under 5 if that zero is sharp. The strongest peak of energy loss can lie far higher. Over 8 eV ε₁ often grazes zero, so the plasmon can be many eV wide, and another zero could have counted. Its energy hasn't been tested against measurement."], "values": {"unscreened_plasma_energy_of_free_electrons_eV": 3.31, "least_unscreened_plasma_energy_over_polarisations_eV": 1.88, "polarisation_of_plasmon_and_onset": "across c", "lowest_plasmon_eV": 18.64, "interband_onset_eV": null, "reflectance_percent": {"450 nm": 53, "550 nm": 45, "633 nm": 46, "650 nm": 47}, "permittivity_at_633_nm": {"ε1": 4.0, "ε2": 15}, "dip_in_reflectance": {"wavelength_nm": 600, "reflectance_percent": 45}, "interband_ε2": {"0.5 eV": 46, "0.75 eV": 34, "1 eV": 37, "1.25 eV": 34, "1.5 eV": 27, "2 eV": 15, "3 eV": 16, "5 eV": 9.6}, "colour_CIELAB": {"L*": 73, "a*": 2, "b*": -6, "C*": 6}, "sunlight_absorbed_by_an_opaque_piece_percent": 46, "daylight_through_a_10_nm_film_percent": 27, "width_of_hyperbolic_range_eV": 0.0, "absorption_of_a_small_sphere_in_water_um2_per_um3": {"400 to 700 nm": 12, "700 to 1350 nm": 5.1}, "mean_interband_ε2_from_800_to_2500_nm": 34}, "structure": {"cell": {"a": 3.145, "c": 13.553}, "sites": [["Nb", "2g", 0, 0, 0.3399], ["Nb", "2h", "1/3", "2/3", 0.1622], ["Zn", "1a", 0, 0, 0], ["Ga", "1d", "1/3", "2/3", 0.5], ["C", "2i", "2/3", "1/3", 0.2493]], "relaxed_in": "r²SCAN", "starting_structure": "a calculated one, made by putting other elements into a structure from the Materials Project or the Crystallography Open Database and relaxing it with the learned potential PET-OMat"}, "ground_state": {"method": "r²SCAN", "program": "dft", "energy_above_hull_meV_per_atom": 45, "magnetic_order": "none"}, "notes_on_the_results": {"notes": ["The free electrons' plasma energy is 3.31 eV (3.8 across c and 1.9 along c). The plasmon is given for light polarised across c, where the crystal conducts best. That polarisation's ε₁ first rises through zero at 0.60 eV, but with an ε₂ of 38 that is too damped to count as a plasmon. The lowest zero that is sharp, or has little loss, is the plasmon at 18.64 eV.", "Up to 8 eV, the mean ε₂ of the transitions between bands has local peaks of 23 at 2.7 eV, 13 at 5.4 eV and 11 at 6.8 eV. For light polarised across c, the ε₂ of the transitions between bands is already over 1 at 0.3 eV, the lowest energy that is looked at, so no onset is given. A clear window, in which it stays under 1 just above the plasmon, is looked for only where the plasmon lies under 5 eV.", "At 633 nm, depending on the polarisation, it reflects 48% across c and 41% along c, a contrast of 7 points.", "Between 0.5 and 5 eV, a small sphere of it in water absorbs with its most prominent peak at 4.56 eV, where its cross-section for each volume is 44 μm² per μm³ and ε is −0.05 + 9.4i for the polarisation that absorbs most. The sphere's plasmon needs ε₁ near −3.5 and a small ε₂.", "From 5.40 eV to 6.71 eV, ε₁ is negative for one polarisation and positive for another, and that is the widest of several such stretches. But to count as hyperbolic it has to be larger in size than ε₂ in both, and no such range is 0.05 eV wide. Within that stretch it comes nearest at 5.86 eV, where ε is −1.7 + 9.1i across c and 1.8 + 9.9i along c."]}, "run_times": {"this_property": ["r²SCAN single point with independent-particle optics (8 atoms, 784 k-points, 101 bands, k·p interpolation between the k-points): 98 s on 4 vCPUs (AMD EPYC)."]}}